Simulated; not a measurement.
{"series": "Mg on C in 3C-SiC", "what_changes": "the dopant's concentration, and with it the shape of its ordered array", "about": "These values are gathered from the members' own records, and the series may have further members that aren't given here. A pair of members is compared in the methods that have both. The methods disagree on it if two put it in opposite orders, each by more than any stated margin, and it's otherwise too close to tell if one is within that margin. Signs are counted likewise. A percentage is null where the mean size is within the margin. Agreement between methods doesn't show that they're right.", "quantities": [{"quantity": "free electrons for each dopant, with holes negative", "methods_and_checks": ["Plane-wave PAW calculations in VASP 6.6.1 (our patched build) of ordered supercells with the undoped lattice, on r²SCAN's structures (with rVV10 in a layered host), with no spin–orbit coupling. Our own script unfolds their bands onto the host's."], "members": [{"member": "1.56% of the C sites (7.6×10²⁰ cm⁻³)", "note": "It lowers its site's symmetry to the point group 3m. Another site or form lies close, and the other methods might prefer it. In HSE06, r²SCAN, TASK and LAK other states lie between the host's edges, so the cell's own gap is narrower.", "HSE06": 0.0, "r²SCAN": 0.0, "TASK": 0.0, "LAK": 0.0}, {"member": "3.12% of the C sites (1.5×10²¹ cm⁻³)", "note": "It lowers its site's symmetry to the point group 3m. Another site or form lies close, and the other methods might prefer it. In r²SCAN a band edge isn't well defined. In HSE06, TASK and LAK other states lie between the host's edges, so the cell's own gap is narrower.", "HSE06": 0.0, "r²SCAN": 0.0, "TASK": 0.0, "LAK": 0.0}, {"member": "6.25% of the C sites (3.0×10²¹ cm⁻³)", "note": "It lowers its site's symmetry to the point group 3m. Another site or form lies close, and the other methods might prefer it. In HSE06, TASK and LAK a band edge isn't well defined. In r²SCAN other states lie between the host's edges, so the cell's own gap is narrower.", "HSE06": 0.0, "r²SCAN": 0.0, "TASK": 0.0, "LAK": 0.0}], "agreement": {"margin": 0.15, "all methods": {"on_each_member's_sign": {"agree": 0, "disagree": 0, "too_close_to_tell": 3}, "on_each_pair's_order": {"agree": 0, "disagree": 0, "too_close_to_tell": 3}}, "r²SCAN against HSE06": {"on_each_member's_sign": {"agree": 0, "disagree": 0, "too_close_to_tell": 3}, "on_each_pair's_order": {"agree": 0, "disagree": 0, "too_close_to_tell": 3}, "mean_difference": 0.0, "mean_absolute_difference_as_percent_of_the_mean_size": null, "mean_absolute_difference_in_changes_between_members_as_percent_of_their_mean_size": null}, "TASK against HSE06": {"on_each_member's_sign": {"agree": 0, "disagree": 0, "too_close_to_tell": 3}, "on_each_pair's_order": {"agree": 0, "disagree": 0, "too_close_to_tell": 3}, "mean_difference": 0.0, "mean_absolute_difference_as_percent_of_the_mean_size": null, "mean_absolute_difference_in_changes_between_members_as_percent_of_their_mean_size": null}, "LAK against HSE06": {"on_each_member's_sign": {"agree": 0, "disagree": 0, "too_close_to_tell": 3}, "on_each_pair's_order": {"agree": 0, "disagree": 0, "too_close_to_tell": 3}, "mean_difference": 0.0, "mean_absolute_difference_as_percent_of_the_mean_size": null, "mean_absolute_difference_in_changes_between_members_as_percent_of_their_mean_size": null}}}, {"quantity": "the gap between the cell's own filled and empty bands, at the undoped lattice, in eV", "methods_and_checks": ["Plane-wave PAW calculations in VASP 6.6.1 (our patched build) of ordered supercells with the undoped lattice, on r²SCAN's structures (with rVV10 in a layered host), with no spin–orbit coupling. Our own script unfolds their bands onto the host's. It's over the k-points that were run, and counts the dopant's own bands. It's negative where they overlap, and isn't given where the carriers are clearly free or a band is partly filled."], "members": [{"member": "1.56% of the C sites (7.6×10²⁰ cm⁻³)", "note": "It lowers its site's symmetry to the point group 3m. Another site or form lies close, and the other methods might prefer it. In HSE06, r²SCAN, TASK and LAK other states lie between the host's edges, so the cell's own gap is narrower.", "HSE06": 0.592, "r²SCAN": 0.267, "TASK": 0.416, "LAK": 0.532}, {"member": "3.12% of the C sites (1.5×10²¹ cm⁻³)", "note": "It lowers its site's symmetry to the point group 3m. Another site or form lies close, and the other methods might prefer it. In r²SCAN a band edge isn't well defined. In HSE06, TASK and LAK other states lie between the host's edges, so the cell's own gap is narrower.", "HSE06": 0.575, "r²SCAN": 0.29, "TASK": 0.412, "LAK": 0.508}, {"member": "6.25% of the C sites (3.0×10²¹ cm⁻³)", "note": "It lowers its site's symmetry to the point group 3m. Another site or form lies close, and the other methods might prefer it. In HSE06, TASK and LAK a band edge isn't well defined. In r²SCAN other states lie between the host's edges, so the cell's own gap is narrower.", "HSE06": 0.541, "r²SCAN": 0.269, "TASK": 0.378, "LAK": 0.433}], "agreement": {"margin": 0.01, "all methods": {"on_each_member's_sign": {"agree": 3, "disagree": 0}, "on_each_pair's_order": {"agree": 1, "disagree": 1, "too_close_to_tell": 1}}, "r²SCAN against HSE06": {"on_each_member's_sign": {"agree": 3, "disagree": 0}, "on_each_pair's_order": {"agree": 1, "disagree": 1, "too_close_to_tell": 1}, "mean_difference": -0.294, "mean_absolute_difference_as_percent_of_the_mean_size": 51.6, "mean_absolute_difference_in_changes_between_members_as_percent_of_their_mean_size": 103.9}, "TASK against HSE06": {"on_each_member's_sign": {"agree": 3, "disagree": 0}, "on_each_pair's_order": {"agree": 2, "disagree": 0, "too_close_to_tell": 1}, "mean_difference": -0.167, "mean_absolute_difference_as_percent_of_the_mean_size": 29.4, "mean_absolute_difference_in_changes_between_members_as_percent_of_their_mean_size": 25.5}, "LAK against HSE06": {"on_each_member's_sign": {"agree": 3, "disagree": 0}, "on_each_pair's_order": {"agree": 3, "disagree": 0}, "mean_difference": -0.0783, "mean_absolute_difference_as_percent_of_the_mean_size": 13.8, "mean_absolute_difference_in_changes_between_members_as_percent_of_their_mean_size": 94.1}}}, {"quantity": "the change in the gap between the host's band edges, at the undoped lattice, in eV", "methods_and_checks": ["Plane-wave PAW calculations in VASP 6.6.1 (our patched build) of ordered supercells with the undoped lattice, on r²SCAN's structures (with rVV10 in a layered host), with no spin–orbit coupling. Our own script unfolds their bands onto the host's. None of these functionals has the carriers' dynamical screening, which narrows a real doped crystal's gap, and only the hybrid has part of their exchange. The gap's narrowing by carriers missed our check: for Si in β-Ga₂O₃ and Zn in GaAs, HSE06 gave only about 12% of that inferred from measurements, and the meta-GGAs about 5%. For 11 isovalent dopants in tetrahedral hosts and In₂O₃, HSE06's change of gap, with the lattice free, always had the measured sign, and a median error of 0.02 eV, or 18% (15 to 34% in the meta-GGAs). It missed our check on the differences between one host's dopants. The array's shape matters. For 147 dopants in two shapes of cell, scaled to one concentration, r²SCAN's change of gap differed by a median of 0.012 eV (28% of it), and for one in ten by over 0.04 eV, or more than its own size. The edges are the host's own, at Γ and at X, and each is the mean of any states that the dopant splits, at one k-point of the cell. Its own states, a split-off one or another valley may lie further into the gap."], "members": [{"member": "1.56% of the C sites (7.6×10²⁰ cm⁻³)", "note": "It lowers its site's symmetry to the point group 3m. Another site or form lies close, and the other methods might prefer it. In HSE06, r²SCAN, TASK and LAK other states lie between the host's edges, so the cell's own gap is narrower.", "HSE06": 0.077, "r²SCAN": 0.096, "TASK": 0.079, "LAK": 0.053}, {"member": "3.12% of the C sites (1.5×10²¹ cm⁻³)", "note": "It lowers its site's symmetry to the point group 3m. Another site or form lies close, and the other methods might prefer it. In r²SCAN a band edge isn't well defined. In HSE06, TASK and LAK other states lie between the host's edges, so the cell's own gap is narrower.", "HSE06": 0.195, "TASK": 0.205, "LAK": 0.151}, {"member": "6.25% of the C sites (3.0×10²¹ cm⁻³)", "note": "It lowers its site's symmetry to the point group 3m. Another site or form lies close, and the other methods might prefer it. In HSE06, TASK and LAK a band edge isn't well defined. In r²SCAN other states lie between the host's edges, so the cell's own gap is narrower.", "r²SCAN": 0.199}], "agreement": {"margin": 0.01, "all methods": {"on_each_member's_sign": {"agree": 2, "disagree": 0}, "on_each_pair's_order": {"agree": 1, "disagree": 0}}, "TASK against HSE06": {"on_each_member's_sign": {"agree": 2, "disagree": 0}, "on_each_pair's_order": {"agree": 1, "disagree": 0}, "mean_difference": 0.006, "mean_absolute_difference_as_percent_of_the_mean_size": 4.4, "mean_absolute_difference_in_changes_between_members_as_percent_of_their_mean_size": 6.8}, "LAK against HSE06": {"on_each_member's_sign": {"agree": 2, "disagree": 0}, "on_each_pair's_order": {"agree": 1, "disagree": 0}, "mean_difference": -0.034, "mean_absolute_difference_as_percent_of_the_mean_size": 25.0, "mean_absolute_difference_in_changes_between_members_as_percent_of_their_mean_size": 16.9}}}, {"quantity": "the change in the gap once the lattice is free, in eV", "methods_and_checks": ["Plane-wave PAW calculations in VASP 6.6.1 (our patched build) of ordered supercells with the undoped lattice, on r²SCAN's structures (with rVV10 in a layered host), with no spin–orbit coupling. Our own script unfolds their bands onto the host's. None of these functionals has the carriers' dynamical screening, which narrows a real doped crystal's gap, and only the hybrid has part of their exchange. The gap's narrowing by carriers missed our check: for Si in β-Ga₂O₃ and Zn in GaAs, HSE06 gave only about 12% of that inferred from measurements, and the meta-GGAs about 5%. For 11 isovalent dopants in tetrahedral hosts and In₂O₃, HSE06's change of gap, with the lattice free, always had the measured sign, and a median error of 0.02 eV, or 18% (15 to 34% in the meta-GGAs). It missed our check on the differences between one host's dopants. The array's shape matters. For 147 dopants in two shapes of cell, scaled to one concentration, r²SCAN's change of gap differed by a median of 0.012 eV (28% of it), and for one in ten by over 0.04 eV, or more than its own size. The edges are the host's own, at Γ and at X, and each is the mean of any states that the dopant splits, at one k-point of the cell. Its own states, a split-off one or another valley may lie further into the gap. To that is added the undoped host's change of gap, in r²SCAN, under the strain that would free the doped cell."], "members": [{"member": "1.56% of the C sites (7.6×10²⁰ cm⁻³)", "note": "It lowers its site's symmetry to the point group 3m. Another site or form lies close, and the other methods might prefer it. In HSE06, r²SCAN, TASK and LAK other states lie between the host's edges, so the cell's own gap is narrower.", "HSE06": 0.082, "r²SCAN": 0.102, "TASK": 0.085, "LAK": 0.058}, {"member": "3.12% of the C sites (1.5×10²¹ cm⁻³)", "note": "It lowers its site's symmetry to the point group 3m. Another site or form lies close, and the other methods might prefer it. In r²SCAN a band edge isn't well defined. In HSE06, TASK and LAK other states lie between the host's edges, so the cell's own gap is narrower.", "HSE06": 0.206, "TASK": 0.217, "LAK": 0.162}, {"member": "6.25% of the C sites (3.0×10²¹ cm⁻³)", "note": "It lowers its site's symmetry to the point group 3m. Another site or form lies close, and the other methods might prefer it. In HSE06, TASK and LAK a band edge isn't well defined. In r²SCAN other states lie between the host's edges, so the cell's own gap is narrower.", "r²SCAN": 0.222}], "agreement": {"margin": 0.01, "all methods": {"on_each_member's_sign": {"agree": 2, "disagree": 0}, "on_each_pair's_order": {"agree": 1, "disagree": 0}}, "TASK against HSE06": {"on_each_member's_sign": {"agree": 2, "disagree": 0}, "on_each_pair's_order": {"agree": 1, "disagree": 0}, "mean_difference": 0.007, "mean_absolute_difference_as_percent_of_the_mean_size": 4.9, "mean_absolute_difference_in_changes_between_members_as_percent_of_their_mean_size": 6.5}, "LAK against HSE06": {"on_each_member's_sign": {"agree": 2, "disagree": 0}, "on_each_pair's_order": {"agree": 1, "disagree": 0}, "mean_difference": -0.034, "mean_absolute_difference_as_percent_of_the_mean_size": 23.6, "mean_absolute_difference_in_changes_between_members_as_percent_of_their_mean_size": 16.1}}}, {"quantity": "the lattice's mean linear strain over the dopants' density, in Å³", "methods_and_checks": ["r²SCAN in VASP 6.6.1 (our patched build): the stress of an ordered supercell, relaxed at the undoped lattice, over the host's stiffness. Against measured lattices, for 17 dopants in Si, Ge, diamond, GaAs, GaSb and two oxides, the median error in the strain over the dopants' density was 0.25 Å³, or 9%, with every sign right, which passed our check. In those oxides, Nb's in SrTiO₃ was 1% too large, and Sn's in In₂O₃ 37% too small. It has no layered host."], "members": [{"member": "1.56% of the C sites (7.6×10²⁰ cm⁻³)", "note": "It lowers its site's symmetry to the point group 3m. Another site or form lies close, and the other methods might prefer it. In HSE06, r²SCAN, TASK and LAK other states lie between the host's edges, so the cell's own gap is narrower.", "r²SCAN": 3.83}, {"member": "3.12% of the C sites (1.5×10²¹ cm⁻³)", "note": "It lowers its site's symmetry to the point group 3m. Another site or form lies close, and the other methods might prefer it. In r²SCAN a band edge isn't well defined. In HSE06, TASK and LAK other states lie between the host's edges, so the cell's own gap is narrower.", "r²SCAN": 3.86}, {"member": "6.25% of the C sites (3.0×10²¹ cm⁻³)", "note": "It lowers its site's symmetry to the point group 3m. Another site or form lies close, and the other methods might prefer it. In HSE06, TASK and LAK a band edge isn't well defined. In r²SCAN other states lie between the host's edges, so the cell's own gap is narrower.", "r²SCAN": 3.84}]}]}